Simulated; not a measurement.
{"title": "S in place of C, by its depth in H-covered diamond(110)", "sort": "surface segregation", "process": "epitaxy on diamond from the vapour, or its doping, pretreatment or contamination", "equation": "S (deep) + C (shallow) → S (shallow) + C (deep)", "surface": "H-covered diamond(110): unreconstructed. Each dangling bond bears H.", "series": [{"series": "surface segregation, as the crystal changes (dopant: S; face: (110); cover: H)", "what_changes": "the crystal", "here": "diamond"}, {"series": "surface segregation, as the dopant changes (crystal: diamond; face: (110); cover: H)", "what_changes": "the dopant", "here": "S"}, {"series": "surface segregation, as the face changes (dopant: S; crystal: diamond; cover: H)", "what_changes": "the face", "here": "(110)"}], "method": {"slab": "The slab has 8 atomic layers, and was built at the bulk's r²SCAN+rVV10 lattice constants. Its lowest layer is held, as is the underside's ending of H. The top's reconstruction and cover were chosen, and weren't tested against others. The dopant was relaxed from the lattice's sites, and from those with four neighbours in the lattice also with one bond stretched. No other form, such as an interstitial, was searched for. For this record DFT relaxed all but the 48 held atoms of the slab's 240 (C₁₉₁H₄₈S), in a periodic cell of 10.06 by 10.67 Å at 90° (1.07 nm²) that is 22.5 Å high.", "dft": "Plane-wave PAW DFT in our DFT code, with a cutoff of 510 eV (around which the plane waves fade out), a 2×2 mesh of k-points shifted from Γ by 0.5 and 0.5 of a step, Gaussian smearing of 0.02 eV and a dipole correction. Each gas is one molecule in a box, at the same cutoff. Structures were converged on r²SCAN+rVV10's own forces, to 0.03 eV/Å unless a doubt says otherwise, by our optimiser, in which a learned potential only chooses the next point. Each energy is then a single point with a search for lower electronic states, magnetic ones included. The values in HSE06-D3(BJ), rev-vdW-DF2, RPBE and ωB97M-V are such single points on r²SCAN+rVV10's structures, and not those methods' own minima or saddles. RPBE has no dispersion term, so can put a state that dispersion binds, as it does a large adsorbed molecule, far too high. The values on a finer k-mesh are single points on the same structures. VASP 6.6.1 repeated r²SCAN+rVV10's single points, with its own PAW datasets and a cutoff of 600 eV.", "search": "Each slab was relaxed by DFT from the built lattice, with no search for rebuilt forms, so a lower form may exist.", "warnings": "The optimiser's points go through the program's interface for dynamics, which can warn of a trajectory's energy whenever the search jumps to an unrelated structure. A real change of electronic state at a given structure shows against its single point, and is then listed as a doubt."}, "known_errors": ["This sort of step missed our check against measurements. Against 6 measured segregation enthalpies on Si(001) and Ge(001), r²SCAN+rVV10 was off by 0.29 eV on average (53% of their mean size), and too low in 4. On the same structures the error was 0.30 eV (53%) in HSE06-D3(BJ), 0.26 eV (47%) in rev-vdW-DF2, 0.28 eV (51%) in RPBE. Of 9 differences over 0.3 eV between those cases, r²SCAN+rVV10 had the right sign in 8, and was off by 0.39 eV (72%) on average. The references are all one laboratory's, from growth that may not have reached equilibrium, and no compound was checked.", "On our structures, mostly of non-metals, VASP's single points repeated 133 of r²SCAN+rVV10's barriers to 0.008 eV on average (1% of their mean size), and 159 reaction energies to 0.012 eV (1%). A finer k-mesh moved such values by under 0.01 eV on average (under 1%), and by 0.17 eV at most.", "Segregation energies can depend more on the k-mesh than that average, where the dopant gives a carrier. A dopant can also give its carrier to the surface's own states, and its energy then needn't have levelled off by the deep reference's layer.", "Energies are electronic ones, extrapolated to no smearing, with no zero-point, thermal or entropy terms and no spin–orbit coupling. They hold for this slab and coverage, and the slab's size wasn't varied for this case."], "doubts": ["Some of these results are doubtful; see the notes after them."], "values": [{"quantity": "segregation energy to the top atomic layer"}, {"quantity": "segregation energy to the second atomic layer"}, {"quantity": "segregation energy to the third atomic layer"}, {"quantity": "segregation energy to the fourth atomic layer"}, {"quantity": "segregation energy to the top atomic layer, with that site's H gone to the gas as ½ H₂"}], "notes": ["HSE06-D3(BJ)'s values are less sure, since the program warned of the state “S in the third atomic layer”, the state “S in the fourth atomic layer” and the state “S in the fifth atomic layer” (density in vacuum, gap may close, unstable filling).", "rev-vdW-DF2's values are less sure, since the program warned of the state “S in the third atomic layer”, the state “S in the fourth atomic layer” and the state “S in the fifth atomic layer” (density in vacuum).", "In rev-vdW-DF2 the atoms' moments differ much from r²SCAN+rVV10's in the state “S in the fourth atomic layer” and the state “S in the fifth atomic layer”.", "RPBE's values are less sure, since the program warned of the state “S in the third atomic layer”, the state “S in the fourth atomic layer” and the state “S in the fifth atomic layer” (density in vacuum).", "In RPBE the atoms' moments differ much from r²SCAN+rVV10's in the state “S in the fourth atomic layer” and the state “S in the fifth atomic layer”.", "VASP ended with another total moment in the state “S in the fifth atomic layer”, so its values from there aren't repeats of the same electronic state, and are left out.", "r²SCAN+rVV10 on a finer k-mesh's values are less sure, since the program warned of the state “S in the third atomic layer”, the state “S in the fourth atomic layer” and the state “S in the fifth atomic layer” (density in vacuum)."], "states": {"about": "All of these are r²SCAN+rVV10's, unless a key names another method. An atom's number is its place in the cell, and a bonded neighbour is any atom within about 1.3 times the sum of the covalent radii, which at a saddle can be a mere contact. Atoms' moments are Hirshfeld's. A slab's gap and edges are those of the whole thin slab at its k-points, surface states and underside included, so they aren't the material's own. Those points omit Γ, so they can overstate even the slab's gap, and serve only to compare states. Where a molecule has no bound empty level, its LUMO is a state of its box. The dipole is the whole cell's, and is positive where its positive end is on top.", "each": [{"state": "S in the top atomic layer", "formula": "C₁₉₁H₄₈S", "forms_relaxed_by_dft": 1, "bonded_neighbours_Å": {"S11": "H239 1.63, C6 1.76, C7 1.76, C35 2.05"}, "bader_charges_e": {"S11": 0.41}, "gap_eV": {"r²SCAN+rVV10": 2.65, "HSE06-D3(BJ)": 2.94}, "band_edges_from_the_vacuum_eV": {"r²SCAN+rVV10": {"highest_filled": -3.71, "lowest_empty": -1.06}, "HSE06-D3(BJ)": {"highest_filled": -4.03, "lowest_empty": -1.09}}, "dipole_e_Å": -0.36, "positions_Å": "C6 3.63 2.60 15.71; C7 6.43 2.60 15.71; S11 5.03 3.54 16.24; C35 5.03 4.46 14.40; H239 5.03 2.67 17.62"}, {"state": "S in the second atomic layer", "formula": "C₁₉₁H₄₈S", "forms_relaxed_by_dft": 2, "bonded_neighbours_Å": {"S35": "C39 1.73, C38 1.73, C59 1.75"}, "bader_charges_e": {"S35": 0.52}, "gap_eV": {"r²SCAN+rVV10": 0.96, "HSE06-D3(BJ)": 1.26}, "band_edges_from_the_vacuum_eV": {"r²SCAN+rVV10": {"highest_filled": -2.37, "lowest_empty": -1.41}, "HSE06-D3(BJ)": {"highest_filled": -2.74, "lowest_empty": -1.48}}, "dipole_e_Å": -0.57, "positions_Å": "S35 5.03 4.34 14.61; C38 3.68 5.41 14.42; C39 6.38 5.41 14.42; C59 5.03 3.51 13.07"}, {"state": "S in the third atomic layer", "formula": "C₁₉₁H₄₈S", "forms_relaxed_by_dft": 2, "bonded_neighbours_Å": {"S59": "C83 1.71, C55 1.72, C54 1.72, C35 1.82"}, "bader_charges_e": {"S59": 0.52}, "moments_muB": {"cell": 0.0, "S59": -0.22, "C35": -0.14}, "gap_eV": {"r²SCAN+rVV10": 0.1, "HSE06-D3(BJ)": 0.11}, "band_edges_from_the_vacuum_eV": {"r²SCAN+rVV10": {"highest_filled": -2.15, "lowest_empty": -2.04}, "HSE06-D3(BJ)": {"highest_filled": -1.8, "lowest_empty": -1.7}}, "dipole_e_Å": -0.31, "positions_Å": "C35 5.03 4.52 14.82; C54 3.67 2.62 13.19; C55 6.39 2.62 13.19; S59 5.03 3.67 13.21; C83 5.03 4.49 11.71"}, {"state": "S in the fourth atomic layer", "formula": "C₁₉₁H₄₈S", "forms_relaxed_by_dft": 2, "bonded_neighbours_Å": {"S83": "C86 1.71, C87 1.71, C59 1.71, C107 1.72"}, "bader_charges_e": {"S83": 0.55}, "moments_muB": {"cell": 2.0, "S83": 0.29}, "gap_eV": {"r²SCAN+rVV10": 0.01, "HSE06-D3(BJ)": 0.08}, "dipole_e_Å": -0.09, "positions_Å": "C59 5.03 3.51 13.41; S83 5.03 4.38 11.94; C86 3.66 5.39 11.93; C87 6.41 5.39 11.93; C107 5.03 3.50 10.46"}, {"state": "S in the fifth atomic layer", "formula": "C₁₉₁H₄₈S", "forms_relaxed_by_dft": 2, "bonded_neighbours_Å": {"S107": "C131 1.70, C102 1.70, C103 1.70, C83 1.72"}, "bader_charges_e": {"S107": 0.54}, "moments_muB": {"cell": 2.0, "S107": 0.24}, "gap_eV": {"r²SCAN+rVV10": 0.03, "HSE06-D3(BJ)": 0.08}, "dipole_e_Å": 0.01, "positions_Å": "C83 5.03 4.51 12.12; C102 3.65 2.61 10.67; C103 6.42 2.61 10.67; S107 5.03 3.60 10.67; C131 5.03 4.50 9.23"}, {"state": "S in the top atomic layer, without that site's H", "formula": "C₁₉₁H₄₇S", "forms_relaxed_by_dft": 1, "bonded_neighbours_Å": {"S11": "C7 1.79, C6 1.79"}, "bader_charges_e": {"S11": 0.0}, "moments_muB": {"cell": 1.0, "C35": 0.47, "S11": 0.18}, "gap_eV": {"r²SCAN+rVV10": 1.74, "HSE06-D3(BJ)": 2.17}, "band_edges_from_the_vacuum_eV": {"r²SCAN+rVV10": {"highest_filled": -2.65, "lowest_empty": -0.91}, "HSE06-D3(BJ)": {"highest_filled": -3.02, "lowest_empty": -0.85}}, "dipole_e_Å": -0.22, "positions_Å": "C6 3.63 2.57 15.76; C7 6.43 2.57 15.76; S11 5.03 3.37 16.53"}, {"state": "H₂ in the gas", "formula": "H₂", "bonded_neighbours_Å": {"H1": "H2 0.74"}, "bader_charges_e": {"H1": 0.0}, "homo_lumo_gap_eV": {"r²SCAN+rVV10": 10.91, "HSE06-D3(BJ)": 11.48}}]}, "notes_on_the_results": {"doubts": ["In at least one state a carrier lies partly on the slab's held underside, so the energies may differ from a thick crystal's.", "As DFT relaxed the state “S in the top atomic layer, without that site's H”, S11–C35 parted.", "In the state “S in the second atomic layer”, C11–S35 has opened to 2.38 Å, so the dopant doesn't have all of that site's bonds.", "In the deep reference the dopant's carrier lies mostly on atoms of the surface. So that is no neutral dopant in the bulk, and each value depends on the reference's depth, through the two charges' attraction.", "The program warned of the electronic state or energy of the state “S in the third atomic layer” (density in vacuum).", "The program warned of the electronic state or energy of the state “S in the fourth atomic layer” (changed spin, density in vacuum).", "The program warned of the electronic state or energy of the state “S in the fifth atomic layer” (density in vacuum)."]}, "run_times": ["r²SCAN+rVV10 relaxation in our DFT code, with the learned potential PET-MAD choosing the steps, 16 runs (239 to 240 atoms): 162 to 1,384 s each on 16 vCPUs (AMD EPYC, Intel Xeon).", "r²SCAN+rVV10 single point in our DFT code, with a search for lower electronic states, 18 runs (239 to 240 atoms): 183 to 2,683 s each on 16 vCPUs (AMD EPYC, AMD EPYC 9755, Intel Xeon, Intel Xeon 6975P-C, Intel Xeon Platinum 8259CL, Intel Xeon Platinum 8488C).", "r²SCAN+rVV10 relaxation of a molecule in our DFT code, with the learned potential PET-MAD choosing the steps (2 atoms): 15 s on 8 vCPUs (AMD EPYC).", "r²SCAN+rVV10 single point of a molecule in our DFT code, with a search for lower electronic states, 2 runs (2 atoms): 18 to 20 s each on 8 vCPUs (AMD EPYC).", "rev-vdW-DF2 single point in our DFT code, with a search for lower electronic states, 6 runs (239 to 240 atoms): 123 to 454 s each on 16 vCPUs (AMD EPYC, Intel Xeon).", "RPBE single point in our DFT code, with a search for lower electronic states, 6 runs (239 to 240 atoms): 95 to 315 s each on 16 vCPUs (AMD EPYC, Intel Xeon, Intel Xeon 6975P-C).", "HSE06-D3(BJ) single point in our DFT code, with a search for lower electronic states, 6 runs (239 to 240 atoms): 22 to 67 s each on one H100.", "ωB97M-V single point in our DFT code, with a search for lower electronic states, 2 runs (239 to 240 atoms): 59 s each on one H100.", "r²SCAN+rVV10 single point in our DFT code, with a search for lower electronic states, 4 runs (239 to 240 atoms): 183 to 2,575 s each on 32 vCPUs (AMD EPYC, Intel Xeon, Intel Xeon 6975P-C).", "rev-vdW-DF2 single point of a molecule in our DFT code, with a search for lower electronic states (2 atoms): 9 s on 8 vCPUs (AMD EPYC).", "RPBE single point of a molecule in our DFT code, with a search for lower electronic states (2 atoms): 6 s on 8 vCPUs (AMD EPYC).", "HSE06-D3(BJ) single point of a molecule in our DFT code, with a search for lower electronic states (2 atoms): 9 s on 8 vCPUs (AMD EPYC).", "ωB97M-V single point of a molecule in our DFT code, with a search for lower electronic states (2 atoms): 22 s on 8 vCPUs (AMD EPYC)."]}